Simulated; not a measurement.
{"formula": "LiCeAc2S5", "space_group": "Cmc2_1", "property": "relaxed structure and formation energy", "method": {"name": "r²SCAN", "program": "dft", "known_error": "On compounds other than oxides and halides in our tests, it missed measured formation enthalpies by 0.06 eV per atom and volumes by 1.6% on average."}, "notes": ["The values with spin–orbit coupling rest on a further run, with no atom moved and the spins started along c. All the others leave it out.", "The hull is built from a list of measured and predicted phases of these elements, in the same method. Most of those were relaxed by a learned potential and then loosely by DFT, which in a few left the potential's cell as it was.", "A label such as Ac1 counts that element's sites, in the structure's order.", "The formation energy is relative to bcc Li, fcc Ce, fcc Ac and orthorhombic S₈.", "Our list of phases has no other structure of this formula, so none was compared.", "r²SCAN leaves the 4f electron of trivalent Ce at the Fermi level, which can make an insulator a metal. A partly filled 4f shell has several states in r²SCAN, and a calculation can end in one that is up to 0.1 eV per atom above the lowest.", "Actinium has no stable isotope, so this crystal is radioactive.", "Its gap is called direct or indirect in the zone of the magnetic cell, which is twice as large as the crystal's primitive cell and folds its bands.", "Beside the open 4f shell of trivalent Ce, Eu or Yb, the gap in r²SCAN usually opens at the 4f levels, and was 4 to 8 times too narrow in our tests on five oxides.", "r²SCAN can choose the wrong magnetic order, or give one to a crystal that really has none.", "The moment on Ce is the spin alone, without the orbital moment, which opposes the spin and is usually larger."], "caution": "Some of these results are doubtful; see the notes after them.", "values": {"formation_energy_eV_per_atom": -2.317, "energy_above_hull_meV_per_atom": 27, "cohesive_energy_eV_per_atom": 5.36, "band_gap_eV": 0.09, "gap_is_direct": true, "least_direct_gap_eV": 0.09, "density_g_per_cm3": 5.66, "volume_Å3_per_atom": 24.84, "magnetic_order": "antiferromagnetic", "kind_of_order_is_decided_in_this_method": false, "net_moment_μB_per_formula_unit": 0.0, "formation_energy_with_spin_orbit_eV_per_atom": -2.312, "band_gap_with_spin_orbit_eV": 0.09, "dimensions_of_bonding": 3, "is_polar": true, "nearest_neighbours_Å": {"Li–S": 2.38, "Ce–S": 2.74, "Ac–S": 3.0}, "neighbours": {"Li": "4 S (2 at 2.38, 1 at 2.44 and 1 at 2.59 Å) [LiS₄, with angles of 91, 100, 115 and 124°]", "Ce": "6 S (1 at 2.74, 3 at 2.86 and 2 at 2.87 Å) [CeS₆ octahedron, angles 83 to 101°]", "Ac1 and Ac2": "8 S at 3.00 to 3.25 Å", "S1": "1 Li at 2.44 Å and 4 Ac (2 at 3.00 and 2 at 3.08 Å)", "S2": "1 Li at 2.59 Å, 1 Ce at 2.86 Å and 4 Ac (2 at 3.14 and 2 at 3.25 Å)", "S3 and S4": "2 Ce at 2.86 to 2.87 Å and 3 Ac at 3.12 to 3.23 Å", "S5": "2 Li at 2.38 Å (124° apart), 1 Ce at 2.74 Å and 2 Ac at 3.04 and 3.25 Å"}, "shortest_distances_of_other_pairs_Å": {"Li–Ce": 3.79, "Li–Ac": 3.84, "Ce–Ac": 3.93}, "lowest_mixture_of_other_formulas": [{"formula": "CeAcS3", "space_group": "Pnma", "share_of_atoms": 0.556, "formation_energy_eV_per_atom": -2.488, "structure_is_from": "Alexandria"}, {"formula": "LiAcS2", "space_group": "P2_1/c", "share_of_atoms": 0.444, "formation_energy_eV_per_atom": -2.164, "structure_is_from": "Alexandria"}], "energy_above_that_mixture_meV_per_atom": 27}, "structure": {"cell": {"a": 4.206, "b": 17.185, "c": 12.374}, "sites": [["Li", "4a", 0, 0.0121, 0], ["Ce", "4a", 0, 0.3046, 0.4817], ["Ac", "4a", 0, 0.3787, 0.1814], ["Ac", "4a", 0, 0.3885, 0.7977], ["S", "4a", 0, 0.0027, 0.1965], ["S", "4a", 0, 0.138, 0.4825], ["S", "4a", 0, 0.1956, 0.138], ["S", "4a", 0, 0.2075, 0.8242], ["S", "4a", 0, 0.4578, 0.4198]], "relaxed_in": "r²SCAN", "before_relaxation": {"source": "a calculated one from the Alexandria database", "space_group": "Cmc2_1", "cell": {"a": 4.184, "b": 17.102, "c": 12.347}, "sites": [["Li", "4a", 0, 0.0143, 0], ["Ce", "4a", 0, 0.3031, 0.4777], ["Ac", "4a", 0, 0.3764, 0.1788], ["Ac", "4a", 0, 0.3889, 0.7944], ["S", "4a", 0, 0.0012, 0.1961], ["S", "4a", 0, 0.1377, 0.48], ["S", "4a", 0, 0.1938, 0.1327], ["S", "4a", 0, 0.2086, 0.8219], ["S", "4a", 0, 0.4552, 0.4172]]}}, "notes_on_the_results": {"notes": ["DFT reaches this structure both by itself and after a learned potential has taken the relaxation's first steps. No distortion of lower symmetry was looked for, except any that an order of spins or orbitals brings, so the crystal may be unstable against one.", "Through its 4 S, Li shares edges with 4 Ac, and corners with 2 Li (Li–S–Li 124°), 3 Ce and 4 Ac. Through its 6 S, Ce shares a face with 1 Ac, edges with 2 Ce and 5 Ac, and corners with 3 Li and 5 Ac. Through its 8 S, Ac1 shares faces with 1 Ce and 3 Ac, edges with 2 Li, 2 Ce and 3 Ac, and corners with 2 Li, 2 Ce and 4 Ac. Through its 8 S, Ac2 shares faces with 3 Ac, edges with 2 Li, 3 Ce and 3 Ac, and corners with 2 Li, 3 Ce and 4 Ac.", "The magnetic order is undecided, since the states that were compared may fill their orbitals differently.", "Spin–orbit coupling changes the gap by at most a third, and on average narrows the direct gaps by under a third of the least one, so the bands are taken not to be inverted by it. Its band edges weren't searched for again with spin–orbit coupling, so its gap with that may be too wide."]}, "run_times": {"relaxation_and_ground_state": ["The learned potential PET-MAD, first guess at the structure, which DFT may not use (18 atoms): 18 s on 4 vCPUs (AMD EPYC).", "r²SCAN single point, 2 runs (18 atoms, 24 k-points, spin-polarised): 5.0 to 5.3 min each on 4 vCPUs (Intel Xeon).", "r²SCAN single point, 12 runs: from 59 s (18 atoms, 120 k-points, light settings) to 17 min (36 atoms, 60 k-points, spin-polarised, light settings) on 16 vCPUs, summing to 57 min.", "r²SCAN relaxation, 3 runs (spin-polarised): from 3.3 min (18 atoms, 40 k-points, 4 steps) to 19 min (36 atoms, 48 k-points, 6 steps) on 16 vCPUs (Intel Xeon), summing to 37 min.", "r²SCAN single point with band energies, 4 runs (36 atoms, spin-polarised): from 3.6 min (12 k-points, bands at 13 k-points) to 20 min (48 k-points, bands at 88 k-points) on 16 vCPUs (Intel Xeon), summing to 42 min.", "r²SCAN+SOC single point with band energies (36 atoms, 12 k-points, bands at 13 k-points): 29 min on 16 vCPUs (Intel Xeon).", "Together these used 45 vCPU-hours."]}}